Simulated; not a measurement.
{"film": "amorphous In–Ga–Zn oxide (In:Ga:Zn = 3:1:1)", "defect": "one added H", "method": "Plane-wave PAW DFT in VASP 6.6.1, with the potentials In_d, Ga_d_GW, Zn, O and H, at 450 eV, in a periodic amorphous cell of about 72 metal atoms, made self-consistent at the one k-point (¼, ¼, ¼). Each run begins with a rough one in PBEsol, which in a charged cell gives a BRMIX warning, as it starts from neutral atoms. Every run is a single point at a structure that r²SCAN relaxed in our DFT code, in a cell that a learned potential had quenched. A defect's structure is a minimum from a search about one site. It needn't be the lowest there, nor its charge the stable one. The cell has one defect for about 100 O, and a uniform background cancels any charge. Its O are matched to the perfect film's by the least movement, which also names any vacant site, and a distance from the defect is from the nearest of that site and its H. r²SCAN and LAK are meta-GGAs, and HSE06 is a screened hybrid. A shift is a core electron's binding energy, as XPS sees it, less its element's mean in the perfect cell. An initial-state shift has no hole, and is that of the depth of r²SCAN's 1s level, for the metals too. A shift with the hole comes from the cost in total energy of taking an electron from one atom's O 1s, In 3d, Ga 2p or Zn 2p shell and out of the cell, while the valence electrons relax, without spin, and the atoms and the other core electrons are held. That cost less the 1s level's depth is set against its mean over eight O, or two atoms of that metal, drawn at random from the perfect cell, and the difference is added to the initial-state shift. A defect's cell is aligned with the perfect one on the levels of the half of the atoms that lie furthest from the defect. The atoms described are any hydroxyl's O, the nearest metal to any H on metal and, where electrons are trapped, the nearby metal or pair of metals whose spheres gain most s electrons in r²SCAN. Beside an H, those must also match the metals that hold the electrons in our DFT code. If that leaves no O or no metal, the most changed one is added, which is that within 4 Å whose 1s level the defect moves most, up or down. In, Ga and Zn count as bonded to O within 2.65, 2.35 and 2.5 Å, and to H within 2.45, 2.2 and 2.25, and H to O within 1.3.", "film's_making": "The film is modelled by 8 cubic, periodic and stoichiometric cells of 168 atoms, with no surface and no hydrogen of their own. A learned potential cooled each from a melt, at 10 K/ps from 1,900 to 700 K, at no pressure. r²SCAN relaxed the cells to zero pressure, though a cube keeps a shear stress of about 1 GPa, and aged them: it put a vacancy (neutral, and +2) or a proton at each O, or a hydride beside each metal atom, relaxed, undid that and relaxed again, and kept any form that was over 0.04 eV lower with no O–O or metal–metal bond. A wider search can still find lower ones. A sputtered or ALD film isn't made so, and its structure may differ.", "known_errors": "An initial-state shift can have the wrong sign beside a defect: in our first 450 or so defects, r²SCAN's hole added 0.4 to 1.0 eV at a hydroxyl, and took 0.3 to 1.0 eV from a metal with trapped electrons, 0.2 ± 0.1 from a hydride's metal and 0.1 ± 0.2 from an O beside a vacancy. Beside a charged defect that was alone, with no free carriers, the shifts would be roughly 0.2 eV higher for each positive charge and lower for each negative one, which can be 100% of them, and that isn't added. The few drawn atoms leave the zero of the shifts with a hole unsure by about 0.04 eV, or 8% of a shift of 0.5 eV. In five defects' cells, a cutoff of 600 eV or four k-points moved r²SCAN's shifts by at most 0.01 eV, or 2% of their mean size. Between gases, such shifts were within about 5% of those of PySCF with all electrons, though each metal had only two or three gases. No larger cell was tried, and no second code has repeated a film.", "lab_check": "Against hydroxyls' measured O 1s shifts in eight crystalline hydroxides and oxyhydroxides, r²SCAN's were 14% (0.16 eV) off on average, mostly too small, which passes our bar of 25%. LAK's and HSE06's were 12% off. In amorphous InGaZnO₄, ZnGa₂O₄ and ZnAl₂O₄, seven separations of O 1s from a metal's line, less the same in that metal's own oxide, were 92% (0.23 eV) off in r²SCAN, which misses that bar, though the sources themselves scatter by 0.1 to 0.3 eV. The shifts of metal–metal bonds in GaSe and InSe had the right sign and were 33% too small, but are too few for a test. No shift at a vacancy or a hydride was checked.", "series": "XPS shifts: added H atoms in amorphous In–Ga–Zn oxide (In:Ga:Zn = 3:1:1)", "cell": {"name": "cell 4, site 114", "atoms_with_no_defect": "In42 Ga14 Zn14 O98", "side_Å": 13.01, "film's_density_g/cm³": 6.27}, "charge": "+1", "hydrogen_is": "a hydroxyl", "atoms_within_4_Å_of_the_defect_or_described_below,_by_their_numbers_in_this_cell,_xyz_in_Å": "H 168: 0.00 0.00 0.00; O 121: 0.77 0.21 0.56; O 114: -1.66 -0.43 -1.28; Ga 43: 0.65 -0.85 2.30; O 71: -0.95 -1.64 1.81; Zn 66: -2.13 -1.52 0.27; O 127: 1.45 -0.98 -1.96; In 10: 2.33 0.78 -1.01; In 33: 0.77 2.33 1.54; In 5: -0.56 -1.31 -2.80; O 95: -1.28 2.54 1.62; O 122: 1.19 -3.06 0.85; O 83: -0.64 2.98 -1.52; O 91: 1.03 0.87 3.14; O 106: 2.31 2.55 0.08; In 28: -2.90 1.18 1.62; In 38: 1.69 -2.98 -1.15; O 81: -3.69 -0.45 0.62; O 137: 1.76 2.21 -2.49; O 88: -0.25 -3.26 -1.97; In 25: -3.61 0.46 -1.52; O 116: 2.36 -1.49 2.79; In 18: -0.18 2.16 -3.34", "atoms": [{"line": "O 1s of atom 121", "is": "a hydroxyl's O", "neighbours_(and_how_many_O_each_metal_has)": "Ga at 2.04 Å (5 O), In at 2.28 Å (5 O), In at 2.34 Å (6 O); H at 0.979 Å", "from_the_defect_Å": 0.98, "in_the_perfect_film": "Ga at 1.84 Å (4 O), In at 2.08 Å (5 O), In at 2.16 Å (6 O)", "moved_from_there_Å": 0.23, "initial-state_shift_in_r²SCAN_eV": 1.36, "of_which_the_change_from_the_perfect_film_eV": 1.4, "shift_with_the_hole_eV": {"r²SCAN": 2.02, "LAK": 2.16, "HSE06": 2.05}}, {"line": "In 3d of atom 10", "is": "the most changed metal within 4 Å", "neighbours": "O at 2.06, 2.08, 2.14, 2.18 and 2.28 Å; nearest metal In at 3.22 Å", "from_the_defect_Å": 2.65, "in_the_perfect_film": "O at 2.08, 2.08, 2.14, 2.16 and 2.23 Å; nearest metal In at 3.25 Å", "moved_from_there_Å": 0.06, "initial-state_shift_in_r²SCAN_eV": 0.47, "of_which_the_change_from_the_perfect_film_eV": 0.35, "shift_with_the_hole_eV": {"r²SCAN": 0.44, "LAK": 0.43, "HSE06": 0.46}}], "other_atoms_within_4_Å": {"columns": "the atom (and its neighbours), its distance from the defect in Å, its initial-state shift in r²SCAN, and the change in that from the perfect film, in eV", "rows": ["O 114 (In2Zn) 2.14 -0.02 0.29", "Ga 43 (5 O, was 4 O) 2.54 0.51 0.11", "O 71 (In2GaZn) 2.62 0.21 -0.09", "Zn 66 (4 O) 2.63 0.05 0.02", "O 127 (In4) 2.63 0.30 0.15", "In 33 (6 O) 2.90 0.31 0.07", "In 5 (5 O) 3.14 -0.26 0.12", "O 95 (In3Zn) 3.28 0.04 0.07", "O 122 (In2Ga) 3.39 0.40 -0.23", "O 83 (In2Zn) 3.41 -0.33 0.04", "O 91 (In2Ga2) 3.41 0.64 0.10", "O 106 (In3, was In4) 3.44 -0.11 0.18", "In 28 (5 O) 3.53 0.34 0.05", "In 38 (5 O) 3.61 0.35 0.01", "O 81 (In2Zn2) 3.76 -0.01 0.10", "O 137 (In4) 3.77 0.07 0.04", "O 88 (In2Ga) 3.82 0.33 0.04", "In 25 (5 O) 3.94 -0.11 0.11", "O 116 (In2Ga2) 3.95 0.54 -0.10", "In 18 (5 O) 3.99 -0.11 0.01"]}, "initial-state_shifts_in_r²SCAN_of_the_cell's_97_O_other_than_a_hydroxyl's": {"mean_change_from_the_perfect_film_of_the_12_within_4_Å_eV": 0.05, "greatest_eV": {"here": 0.82, "at_the_same_sites_in_the_perfect_film": 0.81}, "number_over_+0.8_eV": {"here": 1, "at_the_same_sites_in_the_perfect_film": 1}}, "rough_addition_to_the_shifts_beside_the_defect_if_it_were_alone,_with_no_background_or_free_carriers,_as_a_point_charge_in_the_film's_calculated_static_permittivity_eV": 0.18, "mean_seconds_for_one_hole_on_16_vCPUs,_with_the_last_two_starting_from_r²SCAN's_orbitals": {"the start in PBEsol": 295, "r²SCAN": 482, "LAK": 638, "HSE06": 3078}, "run_times": ["r²SCAN ground state, with core levels and field gradients, in VASP, 2 runs (168 to 169 atoms): 783 to 842 s each on 16 vCPUs (AMD EPYC, Intel Xeon).", "single points with a core hole in r²SCAN, then LAK, then HSE06, in VASP, 2 runs (169 atoms): 4,189 to 4,799 s each on 16 vCPUs (AMD EPYC).", "LAK ground state, with core levels and field gradients, in VASP (169 atoms): 951 s on 16 vCPUs (AMD EPYC).", "HSE06 ground state, with core levels and field gradients, in VASP (169 atoms): 3,918 s on 16 vCPUs (AMD EPYC)."]}